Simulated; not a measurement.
{"film": "amorphous In–Ga–Zn oxide (In:Ga:Zn = 2:1:3)", "defect": "one added H", "method": "Plane-wave PAW DFT in VASP 6.6.1, with the potentials In_d, Ga_d_GW, Zn, O and H, at 450 eV, in a periodic amorphous cell of about 72 metal atoms, made self-consistent at the one k-point (¼, ¼, ¼). Each run begins with a rough one in PBEsol, which in a charged cell gives a BRMIX warning, as it starts from neutral atoms. Every run is a single point at a structure that r²SCAN relaxed in our DFT code, in a cell that a learned potential had quenched. A defect's structure is a minimum from a search about one site. It needn't be the lowest there, nor its charge the stable one. The cell has one defect for about 100 O, and a uniform background cancels any charge. Its O are matched to the perfect film's by the least movement, which also names any vacant site, and a distance from the defect is from the nearest of that site and its H. r²SCAN and LAK are meta-GGAs, and HSE06 is a screened hybrid. A shift is a core electron's binding energy, as XPS sees it, less its element's mean in the perfect cell. An initial-state shift has no hole, and is that of the depth of r²SCAN's 1s level, for the metals too. A shift with the hole comes from the cost in total energy of taking an electron from one atom's O 1s, In 3d, Ga 2p or Zn 2p shell and out of the cell, while the valence electrons relax, without spin, and the atoms and the other core electrons are held. That cost less the 1s level's depth is set against its mean over eight O, or two atoms of that metal, drawn at random from the perfect cell, and the difference is added to the initial-state shift. A defect's cell is aligned with the perfect one on the levels of the half of the atoms that lie furthest from the defect. The atoms described are any hydroxyl's O, the nearest metal to any H on metal and, where electrons are trapped, the nearby metal or pair of metals whose spheres gain most s electrons in r²SCAN. Beside an H, those must also match the metals that hold the electrons in our DFT code. If that leaves no O or no metal, the most changed one is added, which is that within 4 Å whose 1s level the defect moves most, up or down. In, Ga and Zn count as bonded to O within 2.65, 2.35 and 2.5 Å, and to H within 2.45, 2.2 and 2.25, and H to O within 1.3.", "film's_making": "The film is modelled by 7 cubic, periodic and stoichiometric cells of 162 atoms, with no surface and no hydrogen of their own. A learned potential cooled each from a melt, at 10 K/ps from 1,900 to 700 K, at no pressure. 3 more of this film's cells were dropped for beginning to crystallise. r²SCAN relaxed the cells to zero pressure, though a cube keeps a shear stress of about 1 GPa, and aged them: it put a vacancy (neutral, and +2) or a proton at each O, or a hydride beside each metal atom, relaxed, undid that and relaxed again, and kept any form that was over 0.04 eV lower with no O–O or metal–metal bond. A wider search can still find lower ones. A sputtered or ALD film isn't made so, and its structure may differ.", "known_errors": "An initial-state shift can have the wrong sign beside a defect: in our first 450 or so defects, r²SCAN's hole added 0.4 to 1.0 eV at a hydroxyl, and took 0.3 to 1.0 eV from a metal with trapped electrons, 0.2 ± 0.1 from a hydride's metal and 0.1 ± 0.2 from an O beside a vacancy. Beside a charged defect that was alone, with no free carriers, the shifts would be roughly 0.2 eV higher for each positive charge and lower for each negative one, which can be 100% of them, and that isn't added. The few drawn atoms leave the zero of the shifts with a hole unsure by about 0.04 eV, or 8% of a shift of 0.5 eV. In five defects' cells, a cutoff of 600 eV or four k-points moved r²SCAN's shifts by at most 0.01 eV, or 2% of their mean size. Between gases, such shifts were within about 5% of those of PySCF with all electrons, though each metal had only two or three gases. No larger cell was tried, and no second code has repeated a film.", "lab_check": "Against hydroxyls' measured O 1s shifts in eight crystalline hydroxides and oxyhydroxides, r²SCAN's were 14% (0.16 eV) off on average, mostly too small, which passes our bar of 25%. LAK's and HSE06's were 12% off. In amorphous InGaZnO₄, ZnGa₂O₄ and ZnAl₂O₄, seven separations of O 1s from a metal's line, less the same in that metal's own oxide, were 92% (0.23 eV) off in r²SCAN, which misses that bar, though the sources themselves scatter by 0.1 to 0.3 eV. The shifts of metal–metal bonds in GaSe and InSe had the right sign and were 33% too small, but are too few for a test. No shift at a vacancy or a hydride was checked.", "series": "XPS shifts: added H atoms in amorphous In–Ga–Zn oxide (In:Ga:Zn = 2:1:3)", "cell": {"name": "cell 4, site 117", "atoms_with_no_defect": "In24 Ga12 Zn36 O90", "side_Å": 12.63, "film's_density_g/cm³": 6.06}, "charge": "−1", "hydrogen_is": "a hydroxyl", "atoms_within_4_Å_of_the_defect_or_described_below,_by_their_numbers_in_this_cell,_xyz_in_Å": "H 162: 0.00 0.00 0.00; O 117: 0.32 0.32 0.89; O 118: -1.09 0.04 -1.25; Zn 71: 0.99 2.08 0.01; Zn 39: -1.24 -0.08 1.97; Zn 49: -1.61 -1.72 -0.79; Zn 65: -2.08 1.45 -0.41; Zn 52: -0.05 0.59 -2.76; O 141: 2.14 -1.79 0.43; Zn 48: 1.51 -1.17 2.10; O 106: 1.28 1.79 -1.97; O 100: -2.18 -1.82 1.10; O 88: -0.73 2.99 0.09; O 157: -0.44 -3.29 -0.52; O 96: -0.07 -1.26 3.15; O 134: 2.80 1.85 0.72; Ga 29: 1.38 -3.12 -0.56; In 23: 3.51 -0.14 0.14; O 130: -0.43 1.93 3.22; Zn 69: -1.17 -2.91 2.33; O 114: 1.78 -2.70 -2.30; In 17: -3.90 1.26 1.70", "about_this_form": ["A wider search in r²SCAN has since found a lower form at this site and charge.", "Its H is bonded as at charge +1, and metals nearby trap the two further electrons. Except in Ga-rich films with no In, such forms nearly always lie over their site's form at +1 in HSE06, even with the Fermi level at the conduction edge.", "The film doesn't go back once this defect is undone, so its changes include a lasting rearrangement."], "atoms": [{"line": "O 1s of atom 117", "is": "a hydroxyl's O", "neighbours_(and_how_many_O_each_metal_has)": "Zn at 1.94 Å (4 O), Zn at 2.08 Å (4 O), Zn at 2.26 Å (5 O); H at 0.996 Å", "from_the_defect_Å": 1.0, "in_the_perfect_film": "Zn at 1.94 Å (4 O), Zn at 1.97 Å (4 O), In at 2.12 Å (5 O), In at 2.27 Å (6 O)", "moved_from_there_Å": 2.85, "initial-state_shift_in_r²SCAN_eV": 0.16, "of_which_the_change_from_the_perfect_film_eV": 0.06, "shift_with_the_hole_eV": {"r²SCAN": 0.76, "LAK": 0.84, "HSE06": 0.73}}, {"line": "In 3d of atom 17", "is": "a metal with a share of the trapped electrons", "neighbours": "O at 2.18, 2.20, 2.27 and 2.34 Å; nearest metal Zn at 2.80 Å", "from_the_defect_Å": 4.44, "in_the_perfect_film": "O at 2.11, 2.12, 2.12, 2.15 and 2.25 Å; nearest metal Zn at 3.01 Å", "moved_from_there_Å": 0.47, "s_electrons_gained_in_r²SCAN": 0.14, "initial-state_shift_in_r²SCAN_eV": 0.45, "of_which_the_change_from_the_perfect_film_eV": -0.08, "shift_with_the_hole_eV": {"r²SCAN": -0.13, "LAK": -0.1, "HSE06": -0.15}}], "other_atoms_within_4_Å": {"columns": "the atom (and its neighbours), its distance from the defect in Å, its initial-state shift in r²SCAN, and the change in that from the perfect film, in eV", "rows": ["O 118 (Zn3, was Zn4) 1.66 -0.49 -0.53", "Zn 71 (4 O) 2.31 -0.10 -0.27", "Zn 39 (4 O) 2.33 0.31 0.11", "Zn 49 (4 O) 2.48 -0.22 -0.14", "Zn 65 (3 O, was 4 O) 2.57 0.62 0.73", "Zn 52 (4 O) 2.82 -0.31 -0.01", "O 141 (In2GaZn, was InGaZn) 2.82 -0.11 -0.17", "Zn 48 (5 O, was 4 O) 2.84 0.01 -0.26", "O 106 (InZn3, was InZn2) 2.96 -0.33 0.42", "O 100 (Zn4) 3.04 -0.10 -0.15", "O 88 (InZn3) 3.08 0.31 -0.20", "O 157 (Ga2Zn) 3.36 0.41 0.09", "O 96 (InZn4) 3.39 0.44 -0.33", "O 134 (InGaZn2) 3.44 -0.01 -0.15", "Ga 29 (4 O) 3.46 -0.20 0.00", "In 23 (5 O) 3.51 -0.10 0.00", "O 130 (In3Zn) 3.78 -0.32 -0.16", "Zn 69 (4 O) 3.90 0.51 -0.03", "O 114 (InGa2) 3.97 0.17 0.08"]}, "initial-state_shifts_in_r²SCAN_of_the_cell's_89_O_other_than_a_hydroxyl's": {"mean_change_from_the_perfect_film_of_the_10_within_4_Å_eV": -0.11, "greatest_eV": {"here": 0.73, "at_the_same_sites_in_the_perfect_film": 0.77}, "number_over_+0.8_eV": {"here": 0, "at_the_same_sites_in_the_perfect_film": 0}}, "rough_addition_to_the_shifts_beside_the_defect_if_it_were_alone,_with_no_background_or_free_carriers,_as_a_point_charge_in_the_film's_calculated_static_permittivity_eV": -0.19, "mean_seconds_for_one_hole_on_16_vCPUs,_with_the_last_two_starting_from_r²SCAN's_orbitals": {"the start in PBEsol": 331, "r²SCAN": 576, "LAK": 715, "HSE06": 3028}, "run_times": ["r²SCAN ground state, with core levels and field gradients, in VASP, 2 runs (162 to 163 atoms): 672 to 679 s each on 16 vCPUs (AMD EPYC, Intel Xeon).", "single points with a core hole in r²SCAN, then LAK, then HSE06, in VASP, 2 runs (163 atoms): 2,924 to 6,380 s each on 16 vCPUs (AMD EPYC).", "LAK ground state, with core levels and field gradients, in VASP (163 atoms): 907 s on 16 vCPUs (AMD EPYC).", "HSE06 ground state, with core levels and field gradients, in VASP (163 atoms): 3,760 s on 16 vCPUs (AMD EPYC)."]}